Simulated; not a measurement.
{"formula": "Na2LiCuO2", "space_group": "P4_2/mnm", "property": "electric field gradients and quadrupole couplings", "method": {"name": "r²SCAN", "program": "dft", "known_error": "In our tests on 74 crystals, 83 quadrupole couplings of various elements lay typically 10% from the measured ones, and within 25% four times in five, though small ones can be far off."}, "notes": ["The gradients are for atoms at rest. Vzz is the tensor's principal value of largest size. A coupling is the size of eQVzz/h, for the isotope's tabulated quadrupole moment Q (Stone, IAEA, INDC(NDS)-0833, 2021).", "The remaining notes are on the crystal's structure and ground state.", "r²SCAN binds monovalent Cu in oxides too weakly against divalent Cu and the metal, by about 0.1 eV for each Cu atom in our test against measurement. So it makes Cu₂O unstable against CuO and Cu, though the real one is stable.", "r²SCAN puts Cu's and Ag's filled d levels too high, so such a compound's gap is typically 0.8 to 1.5 eV too narrow, and can close."], "values": {"sites": {"Na": {"Vzz_1e21_V_per_m2": -0.74, "asymmetry": 0.0, "isotope": "23Na", "quadrupole_coupling_size_MHz": 1.87, "highest_NQR_line_MHz": 0.936}, "Li": {"Vzz_1e21_V_per_m2": -0.67, "asymmetry": 0.11, "isotope": "7Li", "quadrupole_coupling_size_MHz": 0.647, "highest_NQR_line_MHz": 0.324}, "Cu": {"Vzz_1e21_V_per_m2": -10.3, "asymmetry": 0.1, "Vzz_axis": "at right angles to c (towards a neighbouring O)", "isotope": "63Cu", "quadrupole_coupling_size_MHz": 54.9, "highest_NQR_line_MHz": 27.5}, "O": {"Vzz_1e21_V_per_m2": 4.59, "asymmetry": 0.21, "isotope": "17O", "quadrupole_coupling_size_MHz": 2.84, "highest_NQR_line_MHz": 0.845}}}, "structure": {"cell": {"a": 5.071, "c": 6.311}, "sites": [["Na", "4d", 0, 0.5, 0.25], ["Li", "2a", 0, 0, 0], ["Cu", "2b", 0, 0, 0.5], ["O", "4f", 0.2499, 0.2499, 0]], "relaxed_in": "r²SCAN", "starting_structure": "a calculated one, made by putting other elements into a structure from the Materials Project or the Crystallography Open Database and relaxing it with the learned potential PET-OMat"}, "ground_state": {"method": "r²SCAN", "program": "dft", "energy_above_hull_meV_per_atom": 34, "magnetic_order": "none"}, "notes_on_the_results": {"notes": ["Among the atoms of Cu, Vzz lies along 2 different directions.", "By Löwdin's projections, Cu's d orbitals hold 9.60 electrons, and dxy + dx²−y² − (dxz + dyz)/2 − dz² is +0.37, with z along the axis of Vzz. These counts move charge from anions to cations, so they compare only between sites with like neighbours, and to about 0.03 electron. A positive imbalance makes Vzz more positive, but uneven p orbitals, which aren't counted, often outweigh it."]}, "run_times": {"this_property": ["r²SCAN single point with electric field gradients (12 atoms, 256 k-points): 12 s on 4 vCPUs (Intel Xeon).", "r²SCAN single point (12 atoms, 256 k-points): 16 s on 4 vCPUs (Intel Xeon).", "Together these used 1.9 vCPU-minutes."]}}